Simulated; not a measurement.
{"formula": "ScRh2Si2", "space_group": "I4/mmm", "property": "surface energy and work function", "of": {"face": "(1 0 1)", "terminations": ["Rh, with Si at 0.48 Å beneath it as cut", "Sc, with Rh at 0.92 Å beneath it as cut"]}, "method": {"name": "r²SCAN on a slab", "program": "dft", "known_error": "In our r²SCAN tests, work functions were 0.2 eV too low on average and up to 0.7 (37 faces of 16 crystals), and five elements' mean surface energies within 21% of measurement; compounds' are untested."}, "notes": ["The surface stress is rough: in our test on one face of a metal, it went from 0.8 to 1.9 N/m with the mesh and the thickness.", "The cut breaks 19.1 Sc–Rh (3.15 Å), 19.1 Sc–Si (3.04 Å), 9.6 Rh–Rh (2.81 Å) and 9.6 Rh–Si (2.36 Å) bonds per nm², for the two new faces together.", "The slab's two sides differ, so its energy and stress are their means, and any pair of numbers is in the order of the terminations.", "The slab is bare and stoichiometric. A learned potential (PET-OMat) chose its cut and starting positions, from which r²SCAN relaxed it, with its middle held. A reconstruction may have been missed, and no other thickness was tried."], "structure": {"cell": {"a": 3.968, "c": 9.773}, "sites": [["Sc", "2a", 0, 0, 0], ["Rh", "4d", 0, 0.5, 0.25], ["Si", "4e", 0, 0, 0.3803]], "relaxed_in": "r²SCAN", "starting_structure": "a calculated one, made by putting other elements into a structure from the Materials Project or the Crystallography Open Database and relaxing it with the learned potential PET-OMat", "slab": {"atoms": 20, "thickness_A": 14.7, "surface_cell": {"a": 3.97, "b": 5.63, "gamma": 110.6}}}, "values": {"mean_surface_energy_J_per_m2": 2.11, "work_function_eV": [4.76, 3.24], "mean_tensile_surface_stress_averaged_over_directions_N_per_m": 0.8, "outer_atoms_move_out_from_slab_middle_A": [{"Rh": -0.13}, {"Sc": -0.38}]}, "ground_state": {"method": "r²SCAN", "program": "dft", "energy_above_hull_meV_per_atom": 0, "magnetic_order": "none"}, "notes_on_the_results": {"notes": ["Another cut of this face gives 2.14 J/m²."]}, "run_times": {"this_property": ["The learned potential PET-OMat, first guess at the structure, which DFT may not use (5 atoms): 10 s on 4 vCPUs (AMD EPYC).", "The learned potential PET-OMat, screening and relaxations of candidate slabs, 3 runs (at most 112 atoms): from 40 s (1 face) to 2.5 min (13 faces) on 16 vCPUs (AMD EPYC), summing to 3.9 min.", "r²SCAN relaxation in a fixed cell, 5 runs (cell with vacuum): from 17 s (15 atoms, 100 k-points, 5 steps) to 97 s (30 atoms, 50 k-points, 5 steps) on 16 vCPUs (Intel Xeon), summing to 4.3 min.", "r²SCAN single point, 4 runs: from 15 s (5 atoms, 14×14×14 k-mesh) to 59 s (5 atoms, 2,548 k-points) on 4 vCPUs (Intel Xeon), summing to 2.8 min.", "r²SCAN single point, 6 runs: from 16 s (10 atoms, 1,372 k-points) to 1.8 min (40 atoms, 84 k-points, cell with vacuum) on 16 vCPUs (Intel Xeon), summing to 5.5 min.", "Together these used 3.8 vCPU-hours.", "These runs were for 5 cuts of its faces together."]}}